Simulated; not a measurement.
{"series": "HCl splitting across the bonds of amorphous La₂Si₂O₇", "what_changes": "the bond", "about": "These values are gathered from the members' own records, and the series may have further members that aren't given here. A pair of members is compared in the methods that have both. The methods disagree on it if two put it in opposite orders, each by more than any stated margin, and it's otherwise too close to tell if one is within that margin. Signs are counted likewise. A percentage is null where the mean size is within the margin. Agreement between methods doesn't show that they're right.", "quantities": [{"quantity": "the lowest energy of reaction, in eV", "methods_and_checks": ["Plane-wave PAW DFT in VASP 6.6.1, at Γ, in periodic amorphous cells with no surface, which a learned potential quenched or annealed and DFT relaxed. The learned potential PET-MAD searched the bonds, and r²SCAN+rVV10 repeated a few. The other methods are single points at its structures. A molecule H–Y splits across a bond M–X, to give M–Y and X–H. It reacts, with no second one to help it, and energies have no zero-point term. A top is a path's highest saddle, and its barrier counts from the lowest minimum found before it, inside the film. A lowest value is among the few bonds that DFT repeated, and a typical one is a mean over about three near the potential's median. Energies over the free gas include the strain of making room in a cell of fixed volume, which a surface would spare, and which can outweigh the bonds' own energies in a dense film or for a large molecule. At a metal, Y usually ends among several cations, of which M is only one and needn't be the nearest, so a film's different bonds can give much the same products. In a silicate X may have no second Si, so that the reaction there cuts no bridge between two Si. These reactions missed our thin check against measurements: the lowest energies of reaction were about 1.1 eV (530%) too low, the measured ones lay between our lowest and typical ones, and one of three orders was wrong. In small molecules all four functionals put such tops about 0.2 eV (15%) under CCSD(T)'s, so their agreement doesn't bound the error. A typical value is also unsure by about 0.2 eV (11 to 27%), from the choice of bonds. In films with a metal, a harder search moved values by up to 0.4 eV (about half their size), and a large molecule's typical ones by far more."], "members": [{"member": "La–O", "note": "M and X stay bonded.", "r²SCAN+rVV10": -1.95, "r²SCAN": -1.58, "rev-vdW-DF2": -1.7, "PBE0-D3(BJ)": -1.93}, {"member": "Si–O", "note": "With the gas taken from the path's start, the film relaxes to a form 0.98 eV over its first, so energies over the bare film may be too high by as much.", "r²SCAN+rVV10": -0.06, "r²SCAN": 0.29, "rev-vdW-DF2": 0.07, "PBE0-D3(BJ)": -0.09}], "agreement": {"margin": 0.1, "all methods": {"on_each_member's_sign": {"agree": 1, "disagree": 0, "too_close_to_tell": 1}, "on_each_pair's_order": {"agree": 1, "disagree": 0}}, "r²SCAN against r²SCAN+rVV10": {"on_each_member's_sign": {"agree": 1, "disagree": 0, "too_close_to_tell": 1}, "on_each_pair's_order": {"agree": 1, "disagree": 0}, "mean_difference": 0.36, "mean_absolute_difference_as_percent_of_the_mean_size": 35.8, "mean_absolute_difference_in_changes_between_members_as_percent_of_their_mean_size": 1.1}, "rev-vdW-DF2 against r²SCAN+rVV10": {"on_each_member's_sign": {"agree": 1, "disagree": 0, "too_close_to_tell": 1}, "on_each_pair's_order": {"agree": 1, "disagree": 0}, "mean_difference": 0.19, "mean_absolute_difference_as_percent_of_the_mean_size": 18.9, "mean_absolute_difference_in_changes_between_members_as_percent_of_their_mean_size": 6.3}, "PBE0-D3(BJ) against r²SCAN+rVV10": {"on_each_member's_sign": {"agree": 1, "disagree": 0, "too_close_to_tell": 1}, "on_each_pair's_order": {"agree": 1, "disagree": 0}, "mean_difference": -0.005, "mean_absolute_difference_as_percent_of_the_mean_size": 2.5, "mean_absolute_difference_in_changes_between_members_as_percent_of_their_mean_size": 2.6}}}, {"quantity": "a typical energy of reaction, in eV", "methods_and_checks": ["Plane-wave PAW DFT in VASP 6.6.1, at Γ, in periodic amorphous cells with no surface, which a learned potential quenched or annealed and DFT relaxed. The learned potential PET-MAD searched the bonds, and r²SCAN+rVV10 repeated a few. The other methods are single points at its structures. A molecule H–Y splits across a bond M–X, to give M–Y and X–H. It reacts, with no second one to help it, and energies have no zero-point term. A top is a path's highest saddle, and its barrier counts from the lowest minimum found before it, inside the film. A lowest value is among the few bonds that DFT repeated, and a typical one is a mean over about three near the potential's median. Energies over the free gas include the strain of making room in a cell of fixed volume, which a surface would spare, and which can outweigh the bonds' own energies in a dense film or for a large molecule. At a metal, Y usually ends among several cations, of which M is only one and needn't be the nearest, so a film's different bonds can give much the same products. In a silicate X may have no second Si, so that the reaction there cuts no bridge between two Si. These reactions missed our thin check against measurements: the lowest energies of reaction were about 1.1 eV (530%) too low, the measured ones lay between our lowest and typical ones, and one of three orders was wrong. In small molecules all four functionals put such tops about 0.2 eV (15%) under CCSD(T)'s, so their agreement doesn't bound the error. A typical value is also unsure by about 0.2 eV (11 to 27%), from the choice of bonds. In films with a metal, a harder search moved values by up to 0.4 eV (about half their size), and a large molecule's typical ones by far more."], "members": [{"member": "La–O", "note": "It's over 3 bonds. M and X stay bonded at 2 of them. A doubt at one of them: With the gas taken from the path's start, the film relaxes to a form 0.76 eV over its first, so energies over the bare film may be too high by as much.", "r²SCAN+rVV10": -0.15, "r²SCAN": 0.23, "rev-vdW-DF2": 0.06, "PBE0-D3(BJ)": -0.15}, {"member": "Si–O", "note": "It's over 2 bonds. The potential found a path of this reaction's own at only 2 of 24 random bonds. A doubt at one of them: With the gas taken from the path's start, the film relaxes to a form 0.27 eV over its first, so energies over the bare film may be too high by as much, and the barrier off by as much.", "r²SCAN+rVV10": 1.94, "r²SCAN": 2.33, "rev-vdW-DF2": 2.07, "PBE0-D3(BJ)": 1.94}], "agreement": {"margin": 0.1, "all methods": {"on_each_member's_sign": {"agree": 1, "disagree": 1}, "on_each_pair's_order": {"agree": 1, "disagree": 0}}, "r²SCAN against r²SCAN+rVV10": {"on_each_member's_sign": {"agree": 1, "disagree": 1}, "on_each_pair's_order": {"agree": 1, "disagree": 0}, "mean_difference": 0.385, "mean_absolute_difference_as_percent_of_the_mean_size": 36.8, "mean_absolute_difference_in_changes_between_members_as_percent_of_their_mean_size": 0.5}, "rev-vdW-DF2 against r²SCAN+rVV10": {"on_each_member's_sign": {"agree": 1, "disagree": 0, "too_close_to_tell": 1}, "on_each_pair's_order": {"agree": 1, "disagree": 0}, "mean_difference": 0.17, "mean_absolute_difference_as_percent_of_the_mean_size": 16.3, "mean_absolute_difference_in_changes_between_members_as_percent_of_their_mean_size": 3.8}, "PBE0-D3(BJ) against r²SCAN+rVV10": {"on_each_member's_sign": {"agree": 2, "disagree": 0}, "on_each_pair's_order": {"agree": 1, "disagree": 0}, "mean_difference": 0.0, "mean_absolute_difference_as_percent_of_the_mean_size": 0.0, "mean_absolute_difference_in_changes_between_members_as_percent_of_their_mean_size": 0.0}}}]}